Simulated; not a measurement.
{"formula": "Cu3Sb0.375As0.625S4", "space_group": "I-42m", "property": "random alloy", "of": {"alloy": "Cu3Sb1-xAsxS4", "x": 0.625}, "method": {"name": "r²SCAN on a special quasirandom cell of 128 atoms, at 0 K and without the entropy of mixing; the gap is HSE06's without spin–orbit coupling, self-consistent on one k-point, plus what a dense mesh adds in the end members, and with degenerate band edges averaged", "program": "The DFT code, and icet 4.0 for the arrangement", "known_error": "In our tests on 80 compounds of Cu or Ag, HSE06 missed the measured gap by 0.35 eV on average, and was usually too narrow; in 15 alloys, mostly of tetrahedral semiconductors, its bowing was 0.2 eV off on average."}, "notes": ["In our tests two codes' mixing energies differed by up to 1.3 meV per atom, which here would be 0.04 eV in the interaction parameter.", "The distances are means over each shared site's 4 nearest atoms.", "Coordinates of k are in the reciprocal axes of the conventional cell."], "structure": {"cell": {"a": 5.3, "c": 10.586}, "sites": [["Cu", "2a", 0, 0, 0], ["Cu", "4d", 0, 0.5, 0.25], [{"Sb": 0.375, "As": 0.625}, "2b", 0, 0, 0.5], ["S", "8i", 0.2475, 0.2475, 0.128]], "relaxed_in": "r²SCAN", "starting_structure": "one between the relaxed Cu3SbS4 and Cu3AsS4, both begun in the structure of Cu3SbS4, which is a measured one from the Crystallography Open Database"}, "values": {"band_gap_eV": 0.61, "band_gap_with_spin_orbit_eV": 0.6, "gap_type": "indirect", "valence_top_at": "Γ", "conduction_bottom_at": "zone-boundary point k = (0.5, 0.5, 0)", "least_direct_gap_eV": 0.69, "gaps_to_the_conduction_edge_at_other_points_eV": {"zone-boundary point k = (0.5, 0.5, 0.5)": 0.87}, "bowing_at_this_x_eV": 0.06, "end_members_gaps_in_this_structure_eV": {"Cu3SbS4": 0.43, "Cu3AsS4": 0.73}, "mixing_energy_meV_per_atom": 2.4, "interaction_parameter_eV_per_shared_site": 0.081, "formation_energy_eV_per_atom": -0.292, "density_g_per_cm3": 4.59, "volume_Å3_per_atom": 18.58, "volume_above_vegards_law_percent": 0.0, "mean_nearest_neighbour_distances_Å": {"Sb–S": 2.42, "As–S": 2.27}}, "ground_state": {"method": "r²SCAN", "program": "dft", "energy_above_hull_meV_per_atom": 22}, "notes_on_the_results": {"notes": ["Among measured and predicted phases the hull is of Cu9As4S12 (R3), Cu9Sb4S12 (R3), CuS (R-3m) and S, and lies 20 meV per atom below the end members in this structure, from which the mixing energy is taken.", "The mixing energy takes the end members on the cell's own k-points, and would be 2.4 meV per atom with them on their usual meshes. In our tests on small cells of metals, the k-points left errors of up to 4 meV per atom in the mixing energy.", "The structure is the supercell's average, in Cu3SbS4's symmetry, and the atoms lie up to 0.11 Å from its sites. A learned potential took the relaxation's first steps, and DFT finished it.", "The formation energy is relative to fcc Cu, black As (not its usual form), rhombohedral Sb and orthorhombic S₈.", "The CuS on the hull lies 8 meV per atom below a measured form, which is in space group P6_3/mmc (COD 9009723)."]}, "run_times": {"this_property": ["r²SCAN single point, 5 runs (8 atoms): from 7 s (200 k-points, spin-polarised, light settings) to 25 s (75 k-points, spin-polarised) on 4 vCPUs, summing to 73 s.", "r²SCAN relaxation (8 atoms, 245 k-points, 3 steps): 18 s on 4 vCPUs (Intel Xeon 6975P-C).", "r²SCAN single point with band energies, 3 runs (8 atoms, 288 k-points): from 12 s (bands at 24 k-points) to 45 s (bands at 153 k-points) on 4 vCPUs, summing to 93 s.", "r²SCAN single point with density of states (8 atoms, 147 k-points, 1,176-point k-mesh for the density of states): 9 s on 4 vCPUs (AMD EPYC 9R45).", "r²SCAN+SOC single point with density of states (8 atoms, 147 k-points, 1,176-point k-mesh for the density of states): 42 s on 4 vCPUs (AMD EPYC 9R45).", "r²SCAN+SOC single point with band energies (8 atoms, 147 k-points, bands at 9 k-points): 64 s on 4 vCPUs (AMD EPYC 7R43).", "The learned potential PET-MAD, first guess at the structure, which DFT may not use (8 atoms): 12 s on 4 vCPUs (Intel Xeon).", "r²SCAN single point, 8 runs (8 atoms): from 4 s (245 k-points, light settings) to 16 s (128 k-points) on 4 vCPUs (AMD EPYC), summing to 82 s.", "r²SCAN single point, 3 runs: from 25 s (8 atoms, 768 k-points) to 7.8 min (128 atoms, 48 k-points) on 16 vCPUs (AMD EPYC), summing to 8.7 min.", "r²SCAN relaxation (8 atoms, 245 k-points, 4 steps): 9 s on 4 vCPUs (AMD EPYC).", "r²SCAN relaxation (128 atoms, 2×2×2 k-mesh, 4 steps): 3.0 min on 16 vCPUs (AMD EPYC).", "r²SCAN single point with band energies, 4 runs (8 atoms): from 10 s (16 k-points, bands at 3 k-points) to 30 s (400 k-points, bands at 153 k-points) on 4 vCPUs (AMD EPYC), summing to 64 s.", "r²SCAN single point with band energies, 2 runs: 17 s (8 atoms, 400 k-points, bands at 463 k-points) and 48 s (128 atoms, 1 k-point, bands at 3 k-points) on 16 vCPUs (AMD EPYC).", "The learned potential PET-MAD, relaxations of the shaken end members, with the choice of their supercell (128 atoms): 1.9 min on 4 vCPUs (AMD EPYC).", "HSE06 single point with band energies, 4 runs (8 atoms, bands at 3 k-points): from 18 s (5×5×5 k-mesh) to 26 s (16 k-points) on 16 vCPUs (AMD EPYC), summing to 92 s.", "icet and the learned potential PET-MAD, search for a special quasirandom structure, and its relaxation to start DFT from (128 atoms): 53 s on 4 vCPUs (Intel Xeon).", "r²SCAN+SOC single point with band energies, 2 runs (8 atoms, 16 k-points, bands at 3 k-points): 23 to 24 s each on 4 vCPUs (AMD EPYC).", "HSE06 single point with unfolded bands (128 atoms, 1 k-point, bands at 3 k-points): 66 min on 32 vCPUs (AMD EPYC).", "Together these used 40 vCPU-hours.", "Of these, the runs added for a random alloy's supercell (methods run: r²SCAN, a learned potential, HSE06, r²SCAN+SOC) used 40 vCPU-hours.", "A calculation may also rest on runs that weren't added for it.", "Its runs, timed or not, include those on its pure end members."]}}